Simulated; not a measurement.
{"formula": "PbLa2F8", "space_group": "C2/m", "property": "effective masses", "method": {"name": "r²SCAN without spin–orbit coupling or phonons, as the bare bands' conductivity masses, averaged over each edge's carriers at 300 K", "program": "The DFT code and BoltzTraP2 26.3.1"}, "notes": ["A carrier's mass is the harmonic mean over directions.", "The distance to the next band is the least at one k-point, among the states within 0.1 eV of the edge.", "A density-of-states mass gives the effective density of states at 300 K, and can lie under the conductivity mass where a band isn't parabolic.", "Spin–orbit coupling on its heavy atoms can change the masses markedly.", "Values are capped at 50 mₑ. A heavier mass is only rough, and the interpolation's noise can make it far too light.", "Coordinates of k are in the reciprocal axes of the conventional cell.", "The remaining notes are on the crystal's structure and ground state.", "Without spin–orbit coupling, the gap in r²SCAN of a halide of Tl or Pb is typically about 10% too narrow.", "With spin–orbit coupling a gap in r²SCAN is usually too narrow, so it needn't be nearer the real one than the gap without."], "caution": "Some of these results are doubtful; see the notes after them.", "structure": {"cell": {"a": 14.453, "b": 4.025, "c": 5.911, "beta": 112.4}, "sites": [["Pb", "2a", 0, 0, 0], ["La", "4i", 0.3281, 0, 0.3262], ["F", "4i", 0.0995, 0, 0.4555], ["F", "4i", 0.176, 0, 0.9542], ["F", "4i", 0.2927, 0, 0.688], ["F", "4i", 0.4735, 0, 0.229]], "relaxed_in": "r²SCAN", "starting_structure": "a calculated one from the Materials Project"}, "values": {"electron_mass_mₑ": 13, "electron_masses_by_direction_mₑ": {"along b": 7.9, "at 3° from a": 15, "at 3° from the normal to the ab plane": 32}, "electron_density_of_states_mass_mₑ": 8.6, "effective_density_of_conduction_states_at_300_K_per_cm3": 6.3e+20, "conduction_bottom_at": "zone-boundary point k = (1, 0, 0)", "distance_to_the_next_conduction_band_eV": 0.0, "hole_mass_mₑ": 6.3, "hole_masses_by_direction_mₑ": {"along b": 2.4, "at 2° from c": 22, "at 2° from the normal to the bc plane": "over 50"}, "hole_density_of_states_mass_mₑ": 10, "effective_density_of_valence_states_at_300_K_per_cm3": 7.9e+20, "valence_top_at": "zone-boundary point k = (0.5, 0.5, 0)", "distance_to_the_next_valence_band_eV": 1.14}, "ground_state": {"method": "r²SCAN", "program": "dft", "energy_above_hull_meV_per_atom": 22, "magnetic_order": "none"}, "notes_on_the_results": {"notes": ["Holes, whose edge lies at the zone-boundary point k = (0.5, 0.5, 0): 2.35 mₑ along b, 21.5 at 2° from c and 330 at 2° from the normal to the bc plane, with a harmonic mean of 6.31. Their density-of-states mass, with all bands and valleys, is 9.98 mₑ. At the edge's own wavevector, the next band lies 1.32 eV lower. Among the states within 0.1 eV of the edge, that vertical distance falls to about 1.14 eV.", "The remaining notes are on the crystal's structure and ground state.", "The crystal's relaxation began in space group P1 with 11 atoms in the primitive cell, and ended within 0.03 Å of the higher symmetry of space group C2/m."], "on_the_method": {"known_error": "We have no test on bands as narrow as its electrons' and holes', whose masses depend strongly on the functional, and whose real carriers often hop as small polarons."}}, "run_times": {"this_property": ["r²SCAN single point with band energies, 2 runs (11 atoms, 64 k-points): 14 s (bands at 1 k-point) and 27 s (bands at 94 k-points) on 4 vCPUs (Intel Xeon).", "r²SCAN single point with band energies, 3 runs (11 atoms, 64 k-points): from 11 s (bands at 320 k-points) to 18 s (bands at 299 k-points) on 16 vCPUs, summing to 40 s.", "BoltzTraP2, band interpolation and Boltzmann transport (11 atoms, 16 bands, 353 irreducible k-points): 7 s on 4 vCPUs (AMD EPYC).", "Together these used 14 vCPU-minutes."]}}